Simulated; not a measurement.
{"formula": "CaBi", "space_group": "C2/m", "property": "optical response and colour of a metal", "method": {"name": "r²SCAN+rVV10", "program": "dft", "known_error": "In our tests on 21 metals, its reflectance near 633 nm missed the measured one by 4 percentage points in the median, but by 19 to 28 in copper, TiN and AuAl₂, and in an earlier test by 38 in VN."}, "notes": ["The spectrum is that of independent particles, without local fields or spin–orbit coupling. The free electrons' damping isn't calculated, but taken as 0.1 eV. The transitions between bands are smeared by 0.1 eV, and their lifetimes, which would smooth peaks and dips, are left out.", "A reflectance is a flat surface's at normal incidence, and the colour is that of its mirror reflection in daylight. They and ε are means over polarisations. The film is free-standing and has that mean ε, and the sunlight is AM1.5G. The sphere is far smaller than the wavelength, and a value for a range is a mean over photon energy.", "The lowest plasmon is taken as the first energy at which ε₁ rises through zero with an ε₂ under 2, or under 5 if that zero is sharp. The strongest peak of energy loss can lie far higher. Over 8 eV ε₁ often grazes zero, so the plasmon can be many eV wide, and another zero could have counted. Its energy hasn't been tested against measurement."], "caution": "The crystal's structure or ground state is in some doubt; see the notes after the results.", "values": {"unscreened_plasma_energy_of_free_electrons_eV": 2.58, "least_unscreened_plasma_energy_over_polarisations_eV": 1.4, "polarisation_of_plasmon_and_onset": "in the direction in which the crystal conducts best", "lowest_plasmon_eV": 11.11, "interband_onset_eV": null, "reflectance_percent": {"450 nm": 47, "550 nm": 45, "633 nm": 43, "650 nm": 43}, "permittivity_at_633_nm": {"ε1": 14, "ε2": 15}, "interband_ε2": {"0.5 eV": 7.1, "0.75 eV": 6.2, "1 eV": 6.1, "1.25 eV": 9.5, "1.5 eV": 8.5, "2 eV": 16, "3 eV": 11, "5 eV": 7.5}, "colour_CIELAB": {"L*": 73, "a*": -1, "b*": -2, "C*": 2}, "sunlight_absorbed_by_an_opaque_piece_percent": 59, "daylight_through_a_10_nm_film_percent": 26, "width_of_hyperbolic_range_eV": 0.16, "absorption_of_a_small_sphere_in_water_um2_per_um3": {"400 to 700 nm": 11, "700 to 1350 nm": 3.9}, "mean_interband_ε2_from_800_to_2500_nm": 7.4}, "structure": {"cell": {"a": 12.18, "b": 4.484, "c": 4.809, "beta": 106.26}, "sites": [["Ca", "4i", 0.1227, 0, 0.2918], ["Bi", "4i", 0.388, 0, 0.2346]], "relaxed_in": "r²SCAN+rVV10", "starting_structure": "a calculated one from the Alexandria database"}, "ground_state": {"method": "r²SCAN+rVV10", "program": "dft", "energy_above_hull_meV_per_atom": 62, "magnetic_order": "none"}, "notes_on_the_results": {"notes": ["The free electrons' plasma energy is 2.58 eV (3.5 at 50° from a, 2.4 along b and 1.4 at 33° from c). The plasmon is given for light polarised in the direction in which the crystal conducts best. That polarisation's ε₁ first rises through zero at 0.81 eV, but with an ε₂ of 12 that is too damped to count as a plasmon. The lowest zero that is sharp, or has little loss, is the plasmon at 11.11 eV.", "Up to 8 eV, the mean ε₂ of the transitions between bands has a local peak of 17 at 2.4 eV. For light polarised in the direction in which the crystal conducts best, the ε₂ of the transitions between bands is already over 1 at 0.3 eV, the lowest energy that is looked at, so no onset is given. A clear window, in which it stays under 1 just above the plasmon, is looked for only where the plasmon lies under 5 eV.", "At 633 nm, by axis, ε is 11 + 9.6i along b, 13 + 17i nearly perpendicular to the ab plane and 17 + 18i at 3° from a. Depending on the polarisation, the reflectance runs from 37 to 51%, a contrast of 14 points.", "The absorption of a small sphere of it in water has no strong, clear peak between 0.5 and 5 eV, but rises to 76 μm² per μm³ by 5 eV. The sphere's plasmon needs ε₁ near −3.5 and a small ε₂.", "From 0.41 eV to 0.57 eV the crystal is hyperbolic: ε₁ is negative for one polarisation and positive for another, and in both larger in size than ε₂. The loss matters least at 0.44 eV, where ε is −41 + 27i at 49° from a and 6.3 + 3.8i at 33° from c. Its lower end is set by the positive ε₁, and just beyond it ε is 4.4 + 4.6i at 34° from c. Its upper end is set by the negative ε₁, and just beyond it ε is −17 + 18i at 48° from a.", "The remaining notes are on the crystal's structure and ground state.", "Another structure of this formula, one built by analogy with a form of CaAs, in space group P6_3/mmc, lies 61 meV per atom below the crystal."]}, "run_times": {"this_property": ["r²SCAN+rVV10 single point with independent-particle optics (4 atoms, 480 k-points, 240-point k-mesh for the optics, 71 bands, k·p interpolation between the k-points): 68 s on 4 vCPUs (Intel Xeon)."]}}